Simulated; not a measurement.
{"formula": "ZnS", "space_group": "P3m1", "property": "point defect", "of": {"defect": "interstitial S"}, "method": {"name": "HSE06 supercell at one k-point, with the atoms held where r²SCAN left them after a search in PBEsol, and corrected for its size", "program": "VASP 6.6.1, with our DFT code for the band gap and the permittivities, and pydefect 0.10.1 for the correction"}, "notes": ["Charges from +2 to −2 were calculated, in a supercell of 112 atoms whose images lie 10.1 Å apart. There, at one mean-value k-point, away from Γ, VASP relaxed 20 defect structures with PBEsol, and then, with r²SCAN, the best at each charge that the defect held. A relaxation stops, often at its first step in the second functional, once it is predicted to gain under 4 meV more in the first or 8 meV in the second, and that gain is counted. One that runs out of steps may have up to 50 meV left. The size correction (after Kumagai and Oba) uses a static permittivity of 8.5 to 8.6 by axis.", "VASP then ran HSE06 on six of the defect's structures and on the perfect cell, with the atoms held. Those are the states that were stable in r²SCAN or might become so, and the hybrid hasn't tested any other charge. The valence-band top is the perfect cell's highest level, moved by r²SCAN's step from its k-point to the true top, and the gap of 3.4 eV is HSE06's by our DFT code.", "Each charge's spin was chosen at a k-point that splits degenerate levels, and in PBEsol unless another came close there, so a higher one may be the true one. Only its likeliest places were calculated, so a lower one may have been missed. Only the nearest neighbours are listed, so longer bonds may be left out.", "The remaining notes are on the crystal's structure and ground state.", "The gap in r²SCAN is typically 20 to 30% too narrow, by our tests."], "caution": "Some of these results are doubtful; see the notes after them.", "values": {"host_band_gap_eV": 3.38, "stable_charges": [2, 1, 0, -2], "transition_levels": [{"charges": "+2/+1", "above_valence_band_eV": 0.28, "below_conduction_band_eV": 3.1}, {"charges": "+1/0", "above_valence_band_eV": 0.57, "below_conduction_band_eV": 2.81}, {"charges": "0/-2", "above_valence_band_eV": 3.12, "below_conduction_band_eV": 0.26}]}, "structure": {"cell": {"a": 3.81, "c": 24.91}, "sites": [["Zn", "1a", 0, 0, 0], ["Zn", "1a", 0, 0, 0.2504], ["Zn", "1a", 0, 0, 0.6253], ["Zn", "1b", "1/3", "2/3", 0.1251], ["Zn", "1b", "1/3", "2/3", 0.3755], ["Zn", "1b", "1/3", "2/3", 0.7502], ["Zn", "1c", "2/3", "1/3", 0.5004], ["Zn", "1c", "2/3", "1/3", 0.8751], ["S", "1a", 0, 0, 0.0937], ["S", "1a", 0, 0, 0.3442], ["S", "1a", 0, 0, 0.719], ["S", "1b", "1/3", "2/3", 0.2189], ["S", "1b", "1/3", "2/3", 0.4691], ["S", "1b", "1/3", "2/3", 0.8439], ["S", "1c", "2/3", "1/3", 0.594], ["S", "1c", "2/3", "1/3", 0.9688]], "relaxed_in": "r²SCAN", "starting_structure": "a calculated one from the Materials Project"}, "ground_state": {"method": "r²SCAN", "program": "our DFT code", "energy_above_hull_meV_per_atom": 0, "magnetic_order": "none"}, "notes_on_the_results": {"notes": ["As the Fermi level rises through the gap, the defect's charge goes from +2 to +1, then 0, then −2. (+2/+1) lies 0.28 eV above the valence-band top and 3.10 eV below the conduction-band bottom. (+1/0) lies 0.57 eV above the valence-band top and 2.81 eV below the conduction-band bottom. (0/−2) lies 3.12 eV above the valence-band top and 0.26 eV below the conduction-band bottom. It takes more than one electron at once (negative U), and there the charge −1 lies 0.52 eV higher.", "Counting from the valence-band top, the study from r²SCAN's energies, in the same gap, has (+2/+1) at 0.18 eV; (+1/0) at 0.69 eV; (0/−2) at 3.06 eV.", "At a charge of −2, it has 6 Zn at 2.32 to 2.76 Å. At a charge of 0, it has 1 S at 2.03 Å and 2 Zn at 2.26 to 2.31 Å, and one S atom has moved 1.1 Å away from it. At a charge of +1, with one unpaired electron and 72% of the atoms' spin on two S, it has 1 S at 1.97 Å and 1 Zn at 2.32 Å, and one S atom has moved 1.1 Å away from it. At a charge of +2, it has 2 S at 2.06 to 2.12 Å and 1 Zn at 2.32 Å, and one Zn atom has moved 1.2 Å away from it.", "That near the valence-band top, and at so high a charge, (+2/+1) may not lie in the gap at all, given the error of the correction for the cell's size. That near the conduction-band bottom, and at so high a charge, (0/−2) may not lie in the gap at all, given the error of the correction for the cell's size.", "HSE06 often makes so wide a gap too narrow, by a few tenths of an eV or, in the widest, by over 2 eV, so levels may lie further from one edge or both than is given, and one just inside the true gap may be missed.", "Another form of this crystal is 1 meV per atom lower, so this one may be unstable to a distortion that this supercell can't hold."], "on_the_method": {"known_error": "This sort of defect wasn't checked systematically, but donors' levels deeper than 0.1 eV were 0.3 eV from measured ones on average, and anion vacancies' 0.5 eV."}}, "run_times": {"this_property": ["Our DFT code, r²SCAN single point (16 atoms, 36 k-points): 10 s on 4 vCPUs (AMD EPYC).", "Our DFT code, HSE06 single point (16 atoms, 36 k-points): 42 s on 16 vCPUs (AMD EPYC).", "Our DFT code, r²SCAN single point with band energies (16 atoms, 144 k-points, bands at 4 k-points): 22 s on 4 vCPUs (AMD EPYC).", "Our DFT code, r²SCAN DFPT Γ-point phonons, permittivity and Born charges with their ground state (16 atoms, 98 k-points, further k-points of its own for the field's response): 89 s on 16 vCPUs (AMD EPYC).", "pydefect, finite-size charge corrections, 34 runs: 2 to 16 s each on 4 vCPUs, summing to 2.1 min.", "Its runs, timed or not, include those on the perfect crystal, and the semilocal search for the defect's structures."]}}